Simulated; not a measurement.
{"formula": "Ag6GaAl", "space_group": "P4/mmm", "property": "orbital make-up of the electronic states", "method": {"name": "r²SCAN, with Löwdin's projections of the states", "program": "our DFT code", "known_error": "In our tests on 61 crystals, our DFT code and VASP agreed within 0.05 eV on a centre and 1 point on a share nine times in ten, but another choice of orbitals often changes a share by 10 to 60% of itself, and typically moves a centre by 0.1 eV, or by 0.3 for an early metal's d and 0.7 for a metal's p."}, "notes": ["Our DFT code projects the states on free atoms' orbitals, made orthogonal by Löwdin's method, and our own script averages over energy, so counts and shares are approximate.", "A shell's centre is the mean energy of the middle 80% of its filled states, over all its element's atoms, and its marks are the means around their 10% and 90% points. Its count includes its share of the bonds, so a formally empty shell has one too.", "Energies are from the Fermi level, and states are counted down to −12 eV, or −17 for Ga 4s, Ga 4p and Al 3p. A shell may have gaps between its marks, so its centre is a mean and needn't be a level. Weight in a distant band can pull a mark far out, and the centre too.", "Densities of states are of both spins, and are converged to about 5%, except beside narrow peaks and in dips. Those at the Fermi level are averaged over about 0.1 eV, so beside a steep edge they take in its tail.", "The rest of the states lies in shells that aren't named, such as most elements' outer s, or in no orbital, as between the atoms. Most metals' empty p shells aren't projected on, so their neighbours' counts and shares take in part of that weight."], "structure": {"cell": {"a": 4.032, "c": 8.263}, "sites": [["Ag", "1a", 0, 0, 0], ["Ag", "1b", 0, 0, 0.5], ["Ag", "4i", 0, 0.5, 0.2524], ["Ga", "1c", 0.5, 0.5, 0], ["Al", "1d", 0.5, 0.5, 0.5]], "relaxed_in": "r²SCAN", "starting_structure": "a calculated one from the Alexandria database"}, "values": {"filled_shells": {"Ag 4d": {"electrons_per_atom": 9.8, "centre_eV": -5.2, "lower_mark_eV": -6.5, "upper_mark_eV": -3.8}, "Ga 4s": {"electrons_per_atom": 1.5, "centre_eV": -6.39, "lower_mark_eV": -8.8, "upper_mark_eV": -1.6}, "Ga 4p": {"electrons_per_atom": 2.6, "centre_eV": -3.32, "lower_mark_eV": -6.6, "upper_mark_eV": -0.4}, "Al 3p": {"electrons_per_atom": 2.6, "centre_eV": -3.55, "lower_mark_eV": -6.8, "upper_mark_eV": -0.5}}, "states_at_the_fermi_level_per_eV_per_atom": 0.29, "mean_states_per_eV_per_atom_in_ranges_from_the_fermi_level": {"−1.5 to 0 eV": 0.31, "−0.3 to 0 eV": 0.3, "0 to 0.3 eV": 0.31, "0 to 1.5 eV": 0.27}, "shares_at_the_fermi_level_percent": {"Ga 4p": 27, "Al 3p": 23, "Ag 4d": 14, "Ga 4s": 4, "the rest": 33}, "states_at_the_fermi_level_per_eV_per_atom_of_its_element": {"Ag 4d": 0.053, "Ga 4s": 0.087, "Ga 4p": 0.63, "Al 3p": 0.53}}, "ground_state": {"method": "r²SCAN", "program": "our DFT code", "energy_above_hull_meV_per_atom": 48, "magnetic_order": "none"}, "notes_on_the_results": {"notes": ["Within 1.5 eV of the Fermi level the density of states, per eV and atom and averaged over about 0.1 eV, is highest (0.33) at −0.75 eV. Within 1.5 eV of the Fermi level it is lowest (0.23) at +0.55 eV."]}, "run_times": {"this_property": ["Our DFT code, r²SCAN single point with density of states (8 atoms, 405 k-points, 2,048-point k-mesh for the density of states): 14 s on 16 vCPUs (AMD EPYC)."]}}